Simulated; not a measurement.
{"formula": "Pb2Pu2O7", "space_group": "Cm", "property": "orbital make-up of the electronic states", "method": {"name": "r²SCAN+U (U = 1 eV on Pu), with Löwdin's projections of the states", "program": "dft", "known_error": "We haven't tested it with a U on an f shell, and without a U another choice of orbitals often changes a share by 10 to 60% of itself, and typically moves a centre by 0.1 eV, or by 0.3 for an early metal's d and 0.7 for a metal's p."}, "notes": ["The DFT code projects the states on free atoms' orbitals, made orthogonal by Löwdin's method, and our own script averages over energy, so counts and shares are approximate.", "A shell's centre is the mean energy of the middle 80% of its filled states, over all its element's atoms, and its marks are the means around their 10% and 90% points. Its count includes its share of the bonds, so a formally empty shell has one too.", "What a shell has below the lowest energy that is counted, as in the 2s bands of N, O and F, is left out, so its count can be short.", "Energies are from the valence-band top, and states are counted down to −12 eV, or −17 for Pb 6s. A shell may have gaps between its marks, so its centre is a mean and needn't be a level. Weight in a distant band can pull a mark far out, and the centre too.", "The U lowers the filled states of the shell that it acts on and raises the empty ones, so these figures depend on its size.", "In reality the 5f states of Pu are much changed by spin–orbit coupling and by correlation, which are left out, so their figures are only a rough guide.", "The shares of the highest filled and the lowest empty state are means over any states that are degenerate with them. Those within 0.3 eV can differ, since a flatter band nearby can outweigh that state.", "The rest of the states lies in shells that aren't named, such as most elements' outer s, or in no orbital, as between the atoms. Most metals' empty p shells aren't projected on, so their neighbours' counts and shares take in part of that weight.", "The d shell of Pu is wide enough to take in part of the neighbours' states, so its weight in the filled states can be too high.", "These states are calculated without spin–orbit coupling, which would split Pb 6p.", "The remaining notes are on the crystal's structure and ground state.", "r²SCAN+U can choose the wrong magnetic order, or give one to a crystal that really has none.", "With a U, an order of the f orbitals can distort a crystal far more than it really does."], "caution": "The crystal's structure or ground state is in some doubt; see the notes after the results.", "structure": {"cell": {"a": 13.794, "b": 8.026, "c": 7.958, "beta": 125.12}, "sites": [["Pb", "2a", 0, 0, 0], ["Pb", "2a", 0.0411, 0, 0.5275], ["Pb", "4b", 0.2698, 0.2427, 0.0703], ["Pu", "2a", 0.5193, 0, 0.0343], ["Pu", "2a", 0.5199, 0, 0.5337], ["Pu", "4b", 0.2714, 0.2513, 0.5379], ["O", "2a", 0.1531, 0, 0.9696], ["O", "2a", 0.2014, 0, 0.4829], ["O", "2a", 0.4438, 0, 0.2165], ["O", "2a", 0.5892, 0, 0.8457], ["O", "2a", 0.8434, 0, 0.6213], ["O", "2a", 0.921, 0, 0.1795], ["O", "4b", 0.1395, 0.2979, 0.5938], ["O", "4b", 0.1537, 0.3055, 0.2218], ["O", "4b", 0.3904, 0.1953, 0.4527], ["O", "4b", 0.3978, 0.2067, 0.8526]], "relaxed_in": "r²SCAN+U (U = 1 eV on Pu)", "starting_structure": "a calculated one from the Alexandria database"}, "values": {"filled_shells": {"Pb 6s": {"electrons_per_atom": 1.8, "centre_eV": -5.79, "lower_mark_eV": -7.5, "upper_mark_eV": -0.7}, "Pb 6p": {"electrons_per_atom": 0.8, "centre_eV": -3.16, "lower_mark_eV": -4.4, "upper_mark_eV": -1.2}, "Pu 6d": {"electrons_per_atom": 1.5, "centre_eV": -3.82, "lower_mark_eV": -5.8, "upper_mark_eV": -2.2}, "Pu 5f": {"electrons_per_atom": 4.7, "centre_eV": -1.97, "lower_mark_eV": -3.6, "upper_mark_eV": -0.5}, "O 2p": {"electrons_per_atom": 4.7, "centre_eV": -2.74, "lower_mark_eV": -4.5, "upper_mark_eV": -1.1}}, "shares_within_0.3_eV_of_the_valence_band_top_percent": {"O 2p": 49, "Pu 5f": 31, "Pb 6s": 14, "Pb 6p": 2, "Pu 6d": 1, "the rest": 3}, "shares_within_0.3_eV_of_the_conduction_band_bottom_percent": {"O 2p": 56, "Pb 6s": 19, "Pb 6p": 10, "Pu 5f": 8, "Pu 6d": 1, "the rest": 5}, "shares_of_the_highest_filled_state_percent": {"O 2p": 65, "Pb 6s": 22, "Pu 5f": 8, "Pb 6p": 2, "Pu 6d": 1, "the rest": 2}, "shares_of_the_lowest_empty_state_percent": {"O 2p": 54, "Pb 6s": 18, "Pb 6p": 14, "Pu 5f": 7, "Pu 6d": 1, "the rest": 6}, "other_spins_edge_below_the_valence_band_top_eV": 0.0, "other_spins_edge_above_the_conduction_band_bottom_eV": 1.31, "top_and_bottom_have_opposite_spins": false}, "ground_state": {"method": "r²SCAN+U", "program": "dft", "energy_above_hull_meV_per_atom": 142, "magnetic_order": "ferromagnetic"}, "notes_on_the_results": {"notes": ["The remaining notes are on the crystal's structure and ground state.", "The crystal's relaxation began in space group Fd-3m with 22 atoms in the primitive cell, and didn't keep that symmetry.", "The ground state's moments on plutonium are the spins alone, without the orbital moments that spin–orbit coupling brings. The real moments on plutonium, and their order, may be quite different, or they may vanish.", "The electrons with a U may settle in several states, and this is the lowest that a search found in this cell."]}, "run_times": {"this_property": ["r²SCAN+U single point with density of states (44 atoms, 75 k-points, 360-point k-mesh for the density of states, spin-polarised): 49 min on 16 vCPUs (Intel Xeon)."]}}